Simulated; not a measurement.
{"title": "Diffusion of Cu through NbSi₂, by Si vacancies", "series": ["Cu in silicides, on a non-metal's site", "Guests in NbSi₂, on the Si site"], "method": "Plane-wave PAW DFT in our DFT code, in a neutral periodic cell of the ideal crystal, of fixed size, at 0 K, with no zero-point energy or spin–orbit coupling. The learned potential PET-OMat-S 1.0 proposed starting structures, and gives none of the values. r²SCAN relaxed them with quicker settings: a 2×2×2 k-mesh, a smearing of 0.2 eV, coarser grids, larger cores for a host's late metals, and plane waves that fade out around 390 eV. r²SCAN's energies are single points at those structures, on a 5×5×5 mesh (interpolated from a coarser one) with that cutoff at 450 eV and a search for lower electronic and magnetic states, and are extrapolated from a smearing of 0.1 eV to none. PBEsol, RPBE and optB86b-vdW gave single points on the coarse mesh, with spin only where r²SCAN has moments and with those structures stretched to each one's own lattice, and take r²SCAN's correction for the mesh.", "search": "The potential found 32 forms and tried 74 paths between them. r²SCAN then made 21 relaxations, screened the saddles that could matter by single points, and made 5 climbing-image elastic bands, from bent starts. No saddle's vibrations were calculated. The search allows one vacancy, within 5.5 Å of the guest, and at most one host atom on a wrong site, so it leaves out clusters of vacancies. This is diffusion through the perfect lattice, while in a real film grain boundaries are often much faster.", "definitions": "The migration barrier is the highest saddle of the lowest path found on which the guest can travel without end, over the defect's lowest form. The pair has to travel as a whole, so the vacancy must also get round the guest, or leave it and come back. A binding energy is positive where the two attract. The activation energies are the highest saddle over the lone guest on its site, with and without the cost of making the vacancy, and hold at low temperature while few guests are paired. But where a vacancy costs less than the binding energy, most guests on these sites are paired in equilibrium, so the one with equilibrium vacancies counts from the pair, and equals the migration barrier. Clusters aren't allowed for. A guest that prefers another sort of site has to pay that difference too. A removed host atom goes to a reservoir at either of two limits. Each is where the host meets that pure element (body-centred cubic Nb; diamond-cubic Si) or, if that comes first, where the other element's vacancies cost nothing. Each method has its own limits, which are named as in r²SCAN. These are outer bounds, which ignore antisites, the host's other compounds and any that the guest would form. A relaxation volume is by how much the defect would swell the crystal at a fixed shape (which the bulk modulus also assumes), and directions are on the conventional cell's three axes.", "known_errors": "Against measurements, the main method's activation energies with equilibrium vacancies, taken at a pure element's chemical potential or midway between the two and not at these records' narrower limits, were 51% off on average (2.25 eV, and at worst 101% too high, for Mo in MoSi₂) for 10 cases in TiC, ZrC, NbC, NiAl, MoSi₂, TiSi₂, CoSi₂ and TiN, and 9 were too high. That misses our mark for the values. The other functionals erred alike. The cell's size and the search's limits explain a part. The rest, which wasn't tested, is probably that real samples are off stoichiometry, and diffuse by clusters of defects or along boundaries. So diffusion in a real film may be many decades faster. The barrier wasn't checked apart from the other terms. In tests, a final mesh 1.6 times as dense moved 9 barriers by 0.01 eV on average (0.4% of their size, and 0.03 eV at most), and 21 vacancies' formation energies by 0.03 eV on average (1.4% of their size, and 0.13 eV at most). Cells of twice the size moved 14 barriers by 0.09 eV on average (3.0% of their size, and 0.39 eV at most), and 12 vacancies' formation energies by 0.07 eV on average (2.3% of their size, and 0.29 eV at most). VASP in our DFT code's place moved 7 barriers by 0.01 eV on average (0.3% of their size, and 0.02 eV at most), and 4 vacancies' formation energies by 0.01 eV on average (0.3% of their size, and 0.02 eV at most). The search can miss a lower path or form. Of 53 routes that a test searched again, twice as hard and with other potentials, 4 ended with a saddle or a resting form over 0.1 eV lower, and 2 with one that much higher, by up to 23% of the barrier. Binding energies are less sure in proportion. The denser mesh moved 7 of them by 0.03 eV on average (9% of their size, and 0.06 eV at most), and the larger cells moved 10 by 0.04 eV (10%, and 0.14 eV at most).", "host": {"name": "NbSi₂", "structure": "CrSi₂ type", "space_group": "P6_222 (180)", "r²SCAN lattice constants, Å": [4.795, 4.795, 6.582], "r²SCAN bulk modulus, GPa": 185, "supercell": "162 sites, at least 13.16 Å from their images", "formation energy, eV per atom": {"r²SCAN": -0.54, "PBEsol": -0.66, "RPBE": -0.53, "optB86b-vdW": -0.53}, "r²SCAN mean Bader charges, e": {"Nb": 0.9, "Si": -0.45}, "r²SCAN chemical potentials, in eV from the pure elements'": {"Nb-rich": {"Nb": 0.0, "Si": -0.8}, "Si-rich": {"Nb": -1.61, "Si": 0.0}}}, "values": {"migration barrier, eV": {"r²SCAN": 0.78, "PBEsol": 0.82, "RPBE": 0.72, "optB86b-vdW": 0.76}, "vacancy's formation energy, eV": {"against pure Si": {"r²SCAN": 2.43, "PBEsol": 2.77, "RPBE": 2.29, "optB86b-vdW": 2.43}, "Nb-rich": {"r²SCAN": 1.63, "PBEsol": 1.78, "RPBE": 1.5, "optB86b-vdW": 1.63}, "Si-rich": {"r²SCAN": 2.43, "PBEsol": 2.77, "RPBE": 2.29, "optB86b-vdW": 2.43}}, "activation energy with equilibrium vacancies, eV": {"Nb-rich": {"r²SCAN": 2.48, "PBEsol": 2.7, "RPBE": 2.3, "optB86b-vdW": 2.5}, "Si-rich": {"r²SCAN": 3.28, "PBEsol": 3.69, "RPBE": 3.09, "optB86b-vdW": 3.3}}, "binding energy of the lowest pair, eV": {"r²SCAN": -0.07, "PBEsol": -0.1, "RPBE": -0.08, "optB86b-vdW": -0.1}, "activation energy at a fixed concentration of vacancies, eV": {"r²SCAN": 0.85, "PBEsol": 0.92, "RPBE": 0.8, "optB86b-vdW": 0.87}, "r²SCAN binding energy of a pair 5.43 Å apart, partly with the quicker settings, eV": -0.08, "the path's highest hop that moves the guest": {"in which": "the guest moves 2.71 Å", "its top over the lowest pair, eV": {"r²SCAN": 0.78, "PBEsol": 0.82, "RPBE": 0.72, "optB86b-vdW": 0.76}}, "directions": "That barrier is for travel along [0 0 1] or any equivalent. A vacancy that goes further than 5.5 Å from the guest wasn't tried, and might open more directions at that barrier.", "migration barrier in all three dimensions (an upper bound), eV": {"r²SCAN": 1.02, "PBEsol": 1.01, "RPBE": 0.96, "optB86b-vdW": 0.94}, "agreement": "r²SCAN, PBEsol, RPBE and optB86b-vdW put the migration barrier from 0.72 to 0.82 eV, a spread of 13% of r²SCAN's value."}, "rates": {"about": "Each is log₁₀ of a rate in s⁻¹, as ν exp(−E/kT) with that functional's energy. ν is 2.8 THz, the frequency in a sine-shaped well of the limiting hop's r²SCAN height, length and mass. That leaves out the entropy and the number of equivalent hops, which can add two or more decades, and an error of 0.1 eV is 0.75 decades at 400 °C.", "one pair's passages over the highest saddle": {"100 °C": {"r²SCAN": 1.9, "PBEsol": 1.4, "RPBE": 2.7, "optB86b-vdW": 2.1}, "400 °C": {"r²SCAN": 6.6, "PBEsol": 6.3, "RPBE": 7.0, "optB86b-vdW": 6.7}, "800 °C": {"r²SCAN": 8.8, "PBEsol": 8.6, "RPBE": 9.1, "optB86b-vdW": 8.9}}}, "the lowest form, in r²SCAN": {"form": "The guest is on a site of Si, 0.03 Å from its centre. Empty site: Si (2.7 Å from the guest).", "guest's nearest atoms' distances, Å": {"Si": [2.46, 2.46, 2.71, 2.71, 3.15, 3.15], "Nb": [2.67, 2.67, 2.8, 2.8, 2.87]}, "guest's Bader charge, e": -0.27, "guest's Bader volume, Å³": 13.4, "guest's moment, μB": 0.0, "relaxation volume, Å³": 0.2, "atoms around the guest (x y z from it, Å)": "Si -0.05 -1.29 -2.09; Si -1.15 0.60 2.09; Nb 0.02 1.43 -2.25; Nb 1.25 -0.69 2.26; Si 2.38 -1.28 -0.01; Si 0.08 2.71 0.01; Nb -2.40 1.45 -0.01; Nb 0.05 -2.80 0.01; Nb 2.49 1.44 0.00; Si -1.18 -1.98 2.15; Si -2.31 -0.03 -2.15; Si 2.45 0.00 -2.18; Si 1.23 2.13 2.18"}, "the highest saddle, in r²SCAN": {"on a hop in which": "the guest moves 2.71 Å", "guest's nearest atoms' distances, Å": {"Nb": [2.55, 2.55], "Si": [2.6, 2.6, 2.6, 2.61]}, "guest's Bader charge, e": -0.15, "guest's Bader volume, Å³": 14.8, "guest's moment, μB": 0.0, "relaxation volume, Å³": 0.6, "atoms around the guest (x y z from it, Å)": "Nb 1.91 -1.17 1.21; Nb -1.98 1.07 -1.21; Si 1.70 1.65 1.07; Si -0.56 -2.30 1.08; Si 0.57 2.30 -1.07; Si -1.72 -1.63 -1.09; Nb 0.61 -3.12 -1.09; Nb 3.01 1.02 -1.09; Nb -3.01 -1.03 1.09; Nb -0.63 3.12 1.09; Nb 0.59 0.97 3.30; Nb 0.54 1.00 -3.30"}, "path": {"about": "Energies here are r²SCAN's with the quicker settings, over form A, which is the lowest with the final ones. These hops can be repeated without end, and each round advances the guest by 2.19 Å along [0 0 1] on average.", "forms": {"A": {"energy, eV": 0.0, "form": "The guest is on a site of Si, 0.03 Å from its centre. Empty site: Si (2.7 Å from the guest)."}, "B": {"energy, eV": 0.11, "form": "The guest is on a site of Si, 0.05 Å from its centre. Empty site: Si (3.1 Å from the guest)."}, "C": {"energy, eV": 0.04, "form": "The guest is on a site of Si, 0.1 Å from its centre. Empty site: Si (2.6 Å from the guest)."}}, "hops": [{"from": "A", "to": "B", "in which": "an atom of Si moves 2.46 Å", "top, eV": 0.63}, {"from": "B", "to": "C", "in which": "an atom of Si moves 2.56 Å", "top, eV": 0.46}, {"from": "C", "to": "C", "in which": "the guest moves 2.71 Å", "top, eV": 0.8}, {"from": "C", "to": "B", "in which": "an atom of Si moves 2.56 Å", "top, eV": 0.46}, {"from": "B", "to": "A", "in which": "an atom of Si moves 2.46 Å", "top, eV": 0.63}]}, "run_times": ["r²SCAN relaxation of the perfect supercell, in our DFT code (162 atoms): 75 s on 16 vCPUs (AMD EPYC).", "r²SCAN single points at the full cutoff, on the fine mesh with a search for lower electronic states, and on the coarse mesh, in our DFT code, 9 runs (161 to 162 atoms): 35 to 47 s each on one H100.", "single points in PBEsol, RPBE, optB86b-vdW, in our DFT code, 4 runs (161 to 162 atoms): 12 to 38 s each on one H100.", "relaxations of a reference crystal or molecule in each functional, in our DFT code, 8 runs (1 to 9 atoms): 4 to 49 s each on 8 vCPUs (AMD EPYC, AMD EPYC 9755).", "a search for forms and paths with the learned potential PET-OMat-S 1.0, which only proposes structures (161 atoms): 499 s on 8 vCPUs (Intel Xeon).", "a stretch of the search for the lowest path, which is many r²SCAN relaxations and elastic bands, in our DFT code (161 atoms): 202 s on one H100.", "a search for single sites' forms with the learned potential PET-OMat-S 1.0, which only proposes structures, 2 runs (161 to 162 atoms): 76 to 357 s each on 4 vCPUs (AMD EPYC, Intel Xeon).", "r²SCAN relaxations of one site, in our DFT code, 2 runs (161 to 162 atoms): 166 to 742 s each on 8 vCPUs (AMD EPYC, AMD EPYC 9755)."]}